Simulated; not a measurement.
{"formula": "Li2ReCl6", "space_group": "R-3", "property": "band gap", "method": {"name": "HSE06, without phonons or spin–orbit coupling", "program": "dft", "known_error": "In our one test on a magnet of a 4d or 5d metal HSE06's gap was about 2 eV wider than the measured one, and in 44 magnetic insulators of 3d metals it missed by 0.7 eV on average."}, "notes": ["Whether the gap is direct is judged in the zone of the magnetic cell, which is twice as large as the crystal's primitive cell and folds its bands.", "Excitations within a partly filled d shell can absorb light far below this gap.", "Spin–orbit coupling, which is left out, may change this gap.", "The remaining notes are on the crystal's structure and ground state.", "The magnetic orders were compared without spin–orbit coupling, which is strong on Re, and can change which is lowest.", "r²SCAN+rVV10 can choose the wrong magnetic order, or give one to a crystal that really has none."], "structure": {"cell": {"a": 6.192, "c": 17.248}, "sites": [["Li", "6c", 0, 0, 0.3322], ["Re", "3a", 0, 0, 0], ["Cl", "18f", 0.003, 0.3147, 0.0787]], "relaxed_in": "r²SCAN+rVV10", "starting_structure": "a calculated one, made by putting other elements into a structure from the Materials Project or the Crystallography Open Database and relaxing it with the learned potential PET-OMat"}, "values": {"band_gap_eV": 3.0, "gap_type": "indirect", "least_direct_gap_eV": 3.05, "band_gap_with_spin_orbit_eV": null}, "ground_state": {"method": "r²SCAN+rVV10", "program": "dft", "energy_above_hull_meV_per_atom": 0, "band_gap_eV": 1.91, "band_gap_with_spin_orbit_eV": 1.73, "magnetic_order": "antiferromagnetic"}, "notes_on_the_results": {"notes": ["HSE06 with spin–orbit coupling isn't set up here for magnets. The change that the coupling makes in r²SCAN+rVV10 would leave a gap of 2.82 eV, but what it does to this partly filled shell there needn't hold in HSE06."]}, "run_times": {"this_property": ["HSE06 single point with band energies (18 atoms, 18 k-points, bands at 8 k-points, spin-polarised): 49 s on 16 vCPUs (AMD EPYC)."]}}